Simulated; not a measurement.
{"formula": "CoNbTe5", "space_group": "Cmcm", "property": "electric field gradients and quadrupole couplings", "method": {"name": "r²SCAN+rVV10", "program": "dft", "known_error": "In our tests on 74 crystals, 83 quadrupole couplings of various elements lay typically 10% from the measured ones, and within 25% four times in five, though small ones can be far off."}, "notes": ["The gradients are for atoms at rest. Vzz is the tensor's principal value of largest size. A coupling is the size of eQVzz/h, for the isotope's tabulated quadrupole moment Q (Stone, IAEA, INDC(NDS)-0833, 2021). A site's number counts its element's sites in the structure's order.", "Spin–orbit coupling is left out, which can move the gradients at and beside Te. In our tests it moved some heavy elements' by next to nothing, and Bi's in Bi₂Se₃ by over half."], "caution": "Some of these results are doubtful; see the notes after them.", "structure": {"cell": {"a": 3.622, "b": 13.152, "c": 15.273}, "sites": [["Co", "4a", 0, 0, 0], ["Nb", "4c", 0, 0.4838, 0.25], ["Te", "4c", 0, 0.8224, 0.25], ["Te", "8f", 0, 0.0968, 0.1416], ["Te", "8f", 0, 0.3916, 0.0712]], "relaxed_in": "r²SCAN+rVV10", "starting_structure": "a guess, made by putting other elements into another crystal's structure, and relaxing or resizing it with learned potentials"}, "values": {"sites": {"Co": {"Vzz_1e21_V_per_m2": -1.62, "asymmetry": 0.49, "isotope": "59Co", "quadrupole_coupling_size_MHz": 16.4, "highest_NQR_line_MHz": 3.43}, "Nb": {"Vzz_1e21_V_per_m2": -1.71, "asymmetry": 0.72, "Vzz_axis": "along c", "isotope": "93Nb", "quadrupole_coupling_size_MHz": 13.2, "highest_NQR_line_MHz": 2.11}, "Te1": {"Vzz_1e21_V_per_m2": -21.0, "asymmetry": 0.2}, "Te2": {"Vzz_1e21_V_per_m2": -6.24, "asymmetry": 0.0}, "Te3": {"Vzz_1e21_V_per_m2": -15.3, "asymmetry": 0.28}}}, "ground_state": {"method": "r²SCAN+rVV10", "program": "dft", "energy_above_hull_meV_per_atom": 29, "magnetic_order": "none"}, "notes_on_the_results": {"notes": ["By Löwdin's projections, Nb's d orbitals hold 4.32 electrons, and dxy + dx²−y² − (dxz + dyz)/2 − dz² is −0.10, with z along the axis of Vzz. These counts move charge from anions to cations, so they compare only between sites with like neighbours, and to about 0.03 electron. A positive imbalance makes Vzz more positive, but uneven p orbitals, which aren't counted, often outweigh it.", "At Co, Te1, Te2 and Te3, a coarser mesh of k-points may change the gradient by up to a quarter, or by 0.04 × 10²¹ V/m² where it is small."]}, "run_times": {"this_property": ["r²SCAN+rVV10 single point with electric field gradients, 2 runs (14 atoms): 18 s (324 k-points) and 36 s (576 k-points) on 16 vCPUs (AMD EPYC).", "r²SCAN+rVV10 single point (14 atoms, 324 k-points): 34 s on 16 vCPUs (AMD EPYC).", "Together these used 23 vCPU-minutes."]}}